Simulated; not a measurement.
{"formula": "Pb5Te4S", "space_group": "R-3m", "property": "refractive index and optical absorption", "method": {"name": "r²SCAN+rVV10 by independent particles, moved to HSE06's gap, without excitons, local fields, phonons or spin–orbit coupling", "program": "dft", "known_error": "In our test on PbTe, whose gap spin–orbit coupling nearly closes, this method falsely made it a solar cell of 28% efficiency."}, "notes": ["If p, d or f levels of Pb and Te form a band edge, spin–orbit coupling mixes them, which can brighten a weak or forbidden transition, though not one that parity forbids.", "The onsets share the error of HSE06's gap. In our tests on 56 compounds of Tl, Pb or Bi, HSE06 without spin–orbit coupling missed the measured gap by 0.5 eV on average, and was usually too wide.", "Coordinates of k are in the reciprocal axes of the conventional cell.", "The remaining notes are on the crystal's structure and ground state.", "The ground state's two gaps alone don't show whether spin–orbit coupling has inverted the bands.", "Without spin–orbit coupling, the gap in r²SCAN+rVV10 of a compound of Pb, Bi or Po can be far wider than the real one, as it is in PbTe and Bi₂Te₃.", "With spin–orbit coupling a gap in r²SCAN+rVV10 is usually too narrow, unless the bands are inverted, so it needn't be nearer the real one than the gap without."], "caution": "Some of these results are doubtful; see the notes after them.", "values": {"refractive_index_at_long_wavelengths": 4.53, "electronic_permittivity": 20.5, "refractive_index_at_589_nm": 7.21, "refractive_index_at_589_nm_by_polarisation": {"across c": 7.14, "along c": 7.38}, "birefringence_at_long_wavelengths": 0.019, "birefringence_at_589_nm": 0.237, "abbe_number": null, "onset_of_direct_absorption_at_1_per_μm_eV": 1.25, "onset_above_band_gap_eV": 0.26, "onset_of_direct_absorption_at_10_per_μm_eV": 1.69, "direct_absorption_at_589_nm_per_μm": 54, "efficiency_of_an_ideal_solar_cell_0.5_μm_thick_by_direct_absorption_percent": 25.3}, "structure": {"cell": {"a": 4.512, "c": 55.154}, "sites": [["Pb", "3a", 0, 0, 0], ["Pb", "6c", 0, 0, 0.1946], ["Pb", "6c", 0, 0, 0.4026], ["Te", "6c", 0, 0, 0.1039], ["Te", "6c", 0, 0, 0.2987], ["S", "3b", 0, 0, 0.5]], "relaxed_in": "r²SCAN+rVV10", "starting_structure": "a calculated one from the Alexandria database"}, "ground_state": {"method": "r²SCAN+rVV10", "program": "dft", "energy_above_hull_meV_per_atom": 14, "magnetic_order": "none"}, "notes_on_the_results": {"notes": ["Spin–orbit coupling takes much of HSE06's gap, so this spectrum, which lacks it, may be far from the real one.", "Every transition is moved up by 0.14 eV, which makes the least direct gap 1.02 eV, as in HSE06. The band gap in HSE06 is 0.99 eV, and without phonons nothing is absorbed between the two.", "The transition across r²SCAN+rVV10's least direct gap, at the zone-boundary point k = (0, 0, 1.5), is weak: its Kane energy 2|p|²/m is 0.74 eV, as a mean over polarisations (0.00 across c and 2.2 along c). The first transition at that point whose mean Kane energy is 1 eV or more lies 0.59 eV higher.", "The polarisations' onsets lie close together: their spread, from where one reaches 1 per μm to where all do, is 0.01 eV.", "Up to 8 eV, the mean ε₂, smoothed by 0.1 eV, has peaks of 57 at 2.5 eV and 4.8 at 7.5 eV.", "Light of 589 nm lies above the direct gap, so the index there is the real part of a complex one, which we haven't tested and which can change fast with the wavelength. The mean index doesn't rise from 656 nm to 486, where it is 6.85 and 5.87, so it has no Abbe number.", "Sunlight (AM1.5G) offers 48.8 mA/cm² above the band gap of 0.99 eV, of which a film 500 nm thick on a mirror, with no reflection at its front, absorbs 39.6. With only the radiative loss of a perfect absorber with that gap, a film's efficiency would be 25.3%.", "Spin–orbit coupling, which is left out, narrows the least direct gap by 0.87 eV, and may move the onsets by as much. A solar cell's efficiency could be far from this one.", "Spin–orbit coupling may invert these bands, which would make this spectrum's edge false."]}, "run_times": {"this_property": ["HSE06 single point with band energies (10 atoms, 64 k-points, bands at 6 k-points): 59 s on 16 vCPUs (Intel Xeon).", "r²SCAN+rVV10 single point with independent-particle optics (10 atoms, 121 k-points, 127 bands, k·p interpolation between the k-points): 70 s on 4 vCPUs (Intel Xeon).", "r²SCAN+rVV10 single point with independent-particle optics (10 atoms, 121 k-points, 1 k-point for the optics, 17 empty bands): 47 s on 4 vCPUs (Intel Xeon).", "Together these used 24 vCPU-minutes."]}}